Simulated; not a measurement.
{"formula": "Y6Ni2Pd", "space_group": "Immm", "property": "electric field gradients and quadrupole couplings", "method": {"name": "r²SCAN", "program": "our DFT code", "known_error": "In our tests on 74 crystals, 83 quadrupole couplings of various elements lay typically 10% from the measured ones, and within 25% four times in five, though small ones can be far off."}, "notes": ["The gradients are for atoms at rest. Vzz is the tensor's principal value of largest size. A coupling is the size of eQVzz/h, for the isotope's tabulated quadrupole moment Q (Stone, IAEA, INDC(NDS)-0833, 2021). A site's number counts its element's sites in the structure's order."], "caution": "Some of these results are doubtful; see the notes after them.", "structure": {"cell": {"a": 9.486, "b": 9.579, "c": 9.599}, "sites": [["Y", "8l", 0, 0.3129, 0.2478], ["Y", "8m", 0.1885, 0, 0.1718], ["Y", "8n", 0.2714, 0.3231, 0], ["Ni", "4g", 0, 0.159, 0], ["Ni", "4i", 0, 0, 0.3832], ["Pd", "2b", 0, 0.5, 0.5], ["Pd", "2d", 0.5, 0, 0.5]], "relaxed_in": "r²SCAN", "starting_structure": "a calculated one from the Alexandria database"}, "values": {"sites": {"Y1": {"Vzz_1e21_V_per_m2": 4.2, "asymmetry": 0.6}, "Y2": {"Vzz_1e21_V_per_m2": 3.69, "asymmetry": 0.2}, "Y3": {"Vzz_1e21_V_per_m2": -6.43, "asymmetry": 0.45}, "Ni1": {"Vzz_1e21_V_per_m2": 4.39, "asymmetry": 0.98, "isotope": "61Ni", "quadrupole_coupling_size_MHz": 17.2, "highest_NQR_line_MHz": 9.87}, "Ni2": {"Vzz_1e21_V_per_m2": -3.35, "asymmetry": 0.41, "Vzz_axis": "along b", "isotope": "61Ni", "quadrupole_coupling_size_MHz": 13.1, "highest_NQR_line_MHz": 6.75}, "Pd1": {"Vzz_1e21_V_per_m2": 11.7, "asymmetry": 0.91, "isotope": "105Pd", "quadrupole_coupling_size_MHz": 186, "highest_NQR_line_MHz": 50.0}, "Pd2": {"Vzz_1e21_V_per_m2": -5.5, "asymmetry": 0.25, "isotope": "105Pd", "quadrupole_coupling_size_MHz": 87.7, "highest_NQR_line_MHz": 26.0}}}, "ground_state": {"method": "r²SCAN", "program": "our DFT code", "energy_above_hull_meV_per_atom": 24, "magnetic_order": "none"}, "notes_on_the_results": {"notes": ["By Löwdin's projections, Ni1's d orbitals hold 8.90 electrons, and dxy + dx²−y² − (dxz + dyz)/2 − dz² is −0.01, with z along the axis of Vzz; Ni2's d orbitals hold 8.88 electrons, and dxy + dx²−y² − (dxz + dyz)/2 − dz² is −0.02, with z along the axis of Vzz. These counts move charge from anions to cations, so they compare only between sites with like neighbours, and to about 0.03 electron. A positive imbalance makes Vzz more positive, but uneven p orbitals, which aren't counted, often outweigh it.", "The gradient at Pd1 and Pd2 is what is left of large parts that cancel. In our repeats of gradients over 0.3 × 10²¹ V/m² that passed our other checks, our DFT code's and VASP's sizes differed by over a quarter at 3 of 36 sites of Pd and 12 of 55 of Pt.", "The gradient at Ni1 and Ni2 is less sure than the known error says. In our repeats of gradients over 0.3 × 10²¹ V/m² that passed our other checks, our DFT code's and VASP's sizes differed by over a quarter at 17 of 48 sites of Ni and 12 of 44 of Ir, against 4% of all others.", "At Y1, Y2, Y3, Pd1 and Pd2, a coarser mesh of k-points may change the gradient by up to a quarter, or by 0.04 × 10²¹ V/m² where it is small.", "Where the asymmetry is near 1, Vzz's sign and axis say little."]}, "run_times": {"this_property": ["Our DFT code, r²SCAN single point with electric field gradients, 2 runs (18 atoms): 22 s (6×6×6 k-mesh) and 43 s (500 k-points) on 16 vCPUs (AMD EPYC).", "Our DFT code, r²SCAN single point (18 atoms, 6×6×6 k-mesh): 64 s on 16 vCPUs (Intel Xeon).", "Together these used 34 vCPU-minutes."]}}